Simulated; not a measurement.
{"formula": "HfZrMoAu", "space_group": "P4mm", "property": "plasma frequency and Fermi velocity", "method": {"name": "r²SCAN", "program": "The DFT code and BoltzTraP2 26.3.1", "known_error": "In our tests on 28 metals, its plasma frequencies missed the measured ones by 13% in the median and were mostly too high, most of all in the magnets Fe and FeSn, at 1.7 and 2.6 times the measured."}, "notes": ["BoltzTraP2 interpolated the bands from 605 irreducible k-points. The sums over the Fermi surface are at 300 K, without spin–orbit coupling. The plasma frequency is Drude's, unscreened. All electrons are taken to have one mean free path λ, which isn't calculated. Correlations that make electrons heavier are left out."], "values": {"plasma_frequency_eV": 4.74, "rms_fermi_velocity_1e5_m_per_s": 4.68, "resistivity_times_mean_free_path_1e-16_ohm_m2": 10.9, "lowest_plasma_frequency_eV": 4.71, "highest_plasma_frequency_eV": 4.81, "resistivity_times_mean_free_path_along_best_axis_1e-16_ohm_m2": 10.8, "resistivity_times_mean_free_path_along_worst_axis_1e-16_ohm_m2": 10.9}, "structure": {"cell": {"a": 3.398, "c": 6.566}, "sites": [["Hf", "1a", 0, 0, 0], ["Zr", "1a", 0, 0, 0.4703], ["Mo", "1b", 0.5, 0.5, 0.2333], ["Au", "1b", 0.5, 0.5, 0.7394]], "relaxed_in": "r²SCAN", "starting_structure": "a calculated one from the Alexandria database"}, "ground_state": {"method": "r²SCAN", "program": "dft", "energy_above_hull_meV_per_atom": 12, "magnetic_order": "none"}, "notes_on_the_results": {"notes": ["The plasma frequency is 4.71 eV in the ab plane and 4.81 along c, with a root mean square of 4.74. On their own k-mesh, these sums have 0.74 states per eV and atom at the Fermi level.", "The resistivity times λ is 10.9 × 10⁻¹⁶ Ω m² in the ab plane and 10.8 along c, with a harmonic mean of 10.9."]}, "run_times": {"this_property": ["r²SCAN single point with band energies, 5 runs (4 atoms, 576 k-points): from 16 s (bands at 105 k-points) to 25 s (bands at 605 k-points) on 4 vCPUs (AMD EPYC), summing to 1.8 min.", "BoltzTraP2, band interpolation and Boltzmann transport, 3 runs (4 atoms, 5 bands): from 7 s (105 irreducible k-points) to 9 s (605 irreducible k-points) on 4 vCPUs (AMD EPYC), summing to 23 s.", "Together these used 8.8 vCPU-minutes."]}}